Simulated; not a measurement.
{"formula": "Sm2O3", "space_group": "C2/m", "property": "relaxed structure and ground state", "method": {"name": "optB86b-vdW", "program": "VASP 6.6.1", "in_general": "The crystal is relaxed with density functional theory in VASP, a plane-wave PAW code, using optB86b-vdW, a nonlocal van der Waals functional, with spin. DFT starts from a learned potential's guess (PET-MAD or PET-OMat) where that lies near the starting structure, and from the starting structure too where the guess goes far. A few collinear magnetic orders are tried wherever a moment survives, and the relaxation keeps the starting symmetry unless such an order lowers it. All this is at 0 K, for perfectly ordered crystals, without zero-point energy, spin–orbit coupling or a Hubbard U. VASP gives the energies, forces and stresses, and our own optimiser moves the atoms and the cell, with the stress corrected for the finite cutoff.", "caveats": ["Holding 4f in the core can leave false steps in formation energy against La and Lu, which keep it in the valence. We haven't measured them in optB86b-vdW. A frozen 4f shell overstates the lanthanides' contraction. In our r²SCAN tests against measured cells, insulators' volumes were typically 2% too large with Pr or Nd and 1 to 2% too small with Dy to Tm, against 0.5% too large with Y, La or Lu.", "Our PAW files hold the 4f electrons of Sm in the core, as those of a trivalent ion, so its 4f moments and levels are left out unless a method treats that shell by name."]}, "notes": ["Sm is calculated as trivalent, with its 4f electrons held in the core, so their moment and levels are left out.", "Holding 4f in the core can leave false steps in formation energy against La and Lu, which keep it in the valence. We haven't measured them in optB86b-vdW. A frozen 4f shell overstates the lanthanides' contraction. In our r²SCAN tests against measured cells, insulators' volumes were typically 2% too large with Pr or Nd and 1 to 2% too small with Dy to Tm, against 0.5% too large with Y, La or Lu."], "values": {"volume_Å3_per_atom": 14.93, "density_g_per_cm3": 7.76, "formation_energy_eV_per_atom": -3.601, "band_gap_eV": 3.79, "least_direct_gap_eV": 3.92, "magnetic_order_without_4f_moments": "none"}, "structure": {"cell": {"a": 14.205, "b": 3.614, "c": 8.856, "beta": 99.84}, "sites": [["Sm", "4i", 0.135, 0, 0.4878], ["Sm", "4i", 0.1899, 0, 0.1375], ["Sm", "4i", 0.4662, 0, 0.1882], ["O", "2a", 0, 0, 0], ["O", "4i", 0.0267, 0, 0.6555], ["O", "4i", 0.2963, 0, 0.3737], ["O", "4i", 0.3248, 0, 0.028], ["O", "4i", 0.3709, 0, 0.7149]], "relaxed_in": "optB86b-vdW", "starting_structure": "a measured one from the Crystallography Open Database", "before_relaxation": {"space_group": "C2/m", "cell": {"a": 14.197, "b": 3.627, "c": 8.856, "beta": 99.99}, "sites": [["Sm", "4i", 0.1346, 0, 0.49], ["Sm", "4i", 0.19, 0, 0.1378], ["Sm", "4i", 0.4663, 0, 0.1879], ["O", "2a", 0, 0, 0], ["O", "4i", 0.0259, 0, 0.6562], ["O", "4i", 0.2984, 0, 0.3738], ["O", "4i", 0.325, 0, 0.0265], ["O", "4i", 0.3711, 0, 0.7136]]}}, "measured": ["Measured at an unlisted temperature: a = 14.197 Å, b = 3.627 Å, c = 8.856 Å and β = 99.99° (Schleid and Meyer, Journal of the Less-Common Metals 149, 73, 1989; COD 1530724). The relaxed volume is 0.3% smaller. In the measured cell, the relaxed fractional coordinates put every atom within 0.03 Å of its measured place."], "notes_on_the_results": {"notes": ["Relaxed Sm₂O₃: space group C2/m, 15 atoms in the primitive cell, 14.93 Å³ per atom, 7.76 g/cm³", "Neighbours: Sm1 and Sm2 have 7 O at 2.29 to 2.76 Å. Sm3 has 7 O (6 at 2.25 to 2.56 and 1 at 3.14 Å). O1 has 6 Sm (4 at 2.56 and 2 at 2.76 Å). O2 has 4 Sm (2 at 2.27, 1 at 2.31 and 1 at 2.43 Å). O3 has 5 Sm (3 at 2.30 to 2.36, 1 at 2.66 and 1 at 3.14 Å). O4 has 4 Sm (1 at 2.25, 1 at 2.29 and 2 at 2.31 Å). O5 has 5 Sm (1 at 2.33, 2 at 2.47 and 2 at 2.54 Å). The shortest Sm–Sm distance is 3.33 Å.", "Formation energy: −3.601 eV per atom, from rhombohedral Sm (space group R-3m) and O₂ molecules.", "Magnetism: no moments survive from a start with parallel spins. Sm's 4f moment is left out, since its 4f electrons are held in the core.", "Band gap (optB86b-vdW): 3.79 eV, indirect, from a point near k = (0, 0.53, 0) to the zone-boundary point k = (1, 0, 0). The least direct gap is 3.92 eV, at a point near k = (0.88, 0, −0.06). Here k is in the reciprocal axes of the conventional cell."]}, "run_times": {"this_calculation": ["VASP, optB86b-vdW single point, 2 runs (15 atoms): 29 s (25 k-points, spin-polarised, light settings) and 1.9 min (108 k-points) on 32 vCPUs.", "The learned potential PET-OMat, finite-difference Hessian to precondition DFT's relaxation (15 atoms): 10 s on 4 vCPUs (Intel Xeon).", "VASP, optB86b-vdW relaxation (15 atoms, 25 k-points, 3 steps): 78 s on 32 vCPUs (AMD EPYC).", "VASP, optB86b-vdW single point with band energies (15 atoms, 60 k-points, bands at 118 k-points): 2.2 min on 32 vCPUs (AMD EPYC).", "Together these used 3.2 vCPU-hours."]}}